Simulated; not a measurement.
{"formula": "Co3Pd", "space_group": "P6_3/mmc", "property": "phonon-limited electrical resistivity", "method": {"name": "Harmonic phonons and their coupling to each spin's electrons by linear response in PBEsol, without spin–orbit coupling, and then the Boltzmann equation with the spins held in the ground state's order, whose result our own script scales to the converged plasma energies", "program": "dft", "known_error": "It leaves out magnons and disorder of the spins, and in our tests it gave 0.24 to 0.79 times the measured resistivities of seven magnets that are ordered at 300 K, and Fe's current a polarisation of 21%, against 77% measured in a film (arXiv:2412.20531)."}, "notes": ["Its metals are perfectly ordered here, and a real alloy of them may not be. The resistivity is the ordered model's. Scattering by disorder is left out, and can far outweigh the phonons', so the disordered alloy's may be many times higher.", "The mesh of phonons stands for a supercell 12 Å wide.", "The resistivity that is given without an axis is the inverse of the conductivity's mean over directions, any mean free path is a mean too, and each plasma energy a root mean square.", "The current is shared between the spins by Ziman's formula, as if only phonons scattered, and no collision flipped a spin.", "Magnons and disorder of the spins are left out. They add to the resistivity and mix the two spins' currents, the more so the nearer the ordering temperature is, which isn't calculated here.", "A magnet's phonons are interpolated plainly, with no correction from the mesh for the Fermi surface, which can put λ a fifth or more off.", "These numbers are for spins that are held in order, which can itself make directions differ. If the real crystal orders only below 300 K, or not at all, then at 300 K its current isn't polarised, and any disordered moments may scatter more than the phonons do.", "It's in PBEsol since we don't run r²SCAN's linear response on magnets.", "The remaining notes are on the crystal's structure and ground state.", "r²SCAN puts the magnetic metals Cr, Fe and Co too low in energy beside many of their compounds, so one that has been made can seem unstable, most of all where that element is among its competing phases.", "r²SCAN can give a metal moments that are too large, or that the real one lacks, and can choose the wrong order."], "caution": "Some of these results are doubtful; see the notes after them.", "values": {"resistivity_300K_microohm_cm": 2.8, "resistivity_by_axis_300K_microohm_cm": {"a": 2.6, "c": 3.1}, "current_weighted_mean_free_path_300K_nm": 61, "currents_spin_polarisation_towards_the_majority_percent": 90, "largest_size_of_that_polarisation_along_any_direction_percent": 91, "carriers_by_spin": {"majority": {"plasma_energy_eV": 4.9, "states_at_fermi_level_per_eV_per_atom": 0.14, "electron_phonon_coupling_lambda": 0.069, "transport_electron_phonon_coupling": 0.067}, "minority": {"plasma_energy_eV": 2.6, "states_at_fermi_level_per_eV_per_atom": 0.49, "electron_phonon_coupling_lambda": 0.34, "transport_electron_phonon_coupling": 0.35}}}, "structure": {"cell": {"a": 5.172, "c": 4.106}, "sites": [["Co", "6h", 0.8434, 0.6868, 0.25], ["Pd", "2c", "1/3", "2/3", 0.25]], "relaxed_in": "r²SCAN", "starting_structure": "a calculated one from the Open Quantum Materials Database"}, "ground_state": {"method": "r²SCAN", "program": "dft", "energy_above_hull_meV_per_atom": 24, "magnetic_order": "ferromagnetic"}, "notes_on_the_results": {"notes": ["The values aren't for the structure given, but for the one to which it relaxes again in PBEsol, where its volume is 2.6% smaller. The moments within its atoms' spheres are 11% below the ground state's, and its net moment is 5.53 μB per formula unit, against the ground state's 5.98.", "Any mean free path isn't scaled to the converged plasma energies, and its convergence wasn't checked. With an eighth of the points on the mesh for the Fermi surface, the resistivity differs by up to 10%. For any spin that carries much of the current, the full mesh's density of states is within 3% of the converged one. The phonons' own mesh wasn't refined. The phonons were calculated directly at none of the wavevectors that would double the primitive cell, so an instability there could be missed.", "The remaining notes are on the crystal's structure and ground state.", "Learned potentials relaxed some other structures of this formula and put them higher, and DFT didn't calculate them, so one may still be lower."]}, "run_times": {"this_property": ["PBEsol single point, 2 runs (8 atoms, spin-polarised): 7 s (150 k-points) and 27 s (1,200 k-points) on 4 vCPUs (Intel Xeon).", "PBEsol relaxation (8 atoms, 441 k-points, spin-polarised, 6 steps): 20 s on 4 vCPUs (Intel Xeon).", "PBEsol relaxation (8 atoms, 1,200 k-points, spin-polarised, 8 steps): 10 s on 16 vCPUs (AMD EPYC).", "PBEsol DFPT electron–phonon coupling with its ground state and Boltzmann resistivity (8 atoms, 9×9×9 k-mesh, 3×3×3 q-mesh, 20×20×20 fine k- and q-mesh, spin-polarised): 57 min on 60 vCPUs (Intel Xeon).", "Together these used 57 vCPU-hours."]}}